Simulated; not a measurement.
{"formula": "MgPdPt2O6", "space_group": "Cmmm", "property": "point defect", "of": {"defect": "interstitial O"}, "method": {"name": "DD-RSH-CAM supercell at one k-point, with the atoms held where r²SCAN left them after a search in PBEsol, and corrected for its size", "program": "VASP 6.6.1, with our DFT code for the band gap and the permittivities, and pydefect 0.10.1 for the correction"}, "notes": ["Charges from +2 to −2 were calculated, in a supercell of 80 atoms whose images lie 9.5 Å apart. There, at one mean-value k-point, away from Γ, VASP relaxed 20 defect structures with PBEsol, and then, with r²SCAN, the best at each charge that the defect held. A relaxation stops, often at its first step in the second functional, once it is predicted to gain under 4 meV more in the first or 8 meV in the second, and that gain is counted. One that runs out of steps may have up to 50 meV left. The size correction (after Kumagai and Oba) uses a static permittivity of 11.5 to 13.6 by axis.", "VASP then ran DD-RSH-CAM on four of the defect's structures and on the perfect cell, with the atoms held. Those are the states that were stable in r²SCAN or might become so, and the hybrid hasn't tested any other charge. The valence-band top is the perfect cell's highest level, moved by r²SCAN's step from its k-point to the true top, and the gap of 2.6 eV is DD-RSH-CAM's by our DFT code. These values leave out spin–orbit coupling, which hardly changes the ground state's gap. DD-RSH-CAM's share of exact exchange falls from 100% at short range to 12% at long range, which is the inverse of the crystal's electronic permittivity, and is half way between at 0.3 Å. Where a band edge is made of d levels whose shell isn't full, DD-RSH-CAM's gap can be far too wide: by 1 to 3 eV in the monoxides from MnO to NiO (Liu et al., 2020, J. Phys.: Condens. Matter 32, 015502). In our tests it is 0.7 eV too wide in TiO₂, whose shell is empty, and in LiCoO₂, whose cobalt has no moment, it is 6.5 eV where HSE06 gives 4.2.", "Only its likeliest places were calculated, so a lower one may have been missed. Only the nearest neighbours are listed, so longer bonds may be left out."], "caution": "Some of these results are doubtful; see the notes after them.", "values": {"host_band_gap_eV": 2.64, "stable_charges": [0], "transition_levels": []}, "structure": {"cell": {"a": 7.079, "b": 9.92, "c": 3.17}, "sites": [["Mg", "2a", 0, 0, 0], ["Pd", "2b", 0.5, 0, 0], ["Pt", "4f", 0.25, 0.25, 0.5], ["O", "4j", 0, 0.1482, 0.5], ["O", "8p", 0.2125, 0.3723, 0]], "relaxed_in": "r²SCAN", "starting_structure": "a calculated one from the Open Quantum Materials Database"}, "ground_state": {"method": "r²SCAN", "program": "our DFT code", "energy_above_hull_meV_per_atom": 0, "magnetic_order": "none"}, "notes_on_the_results": {"notes": ["The defect is neutral at every Fermi level, with no level found in the gap. No positive state was found to be stable in the gap. No negative state was found to be stable in the gap.", "Counting from the valence-band top, the study from r²SCAN's energies, in HSE06's gap of 2.2 eV, has (+1/0) at 0.44 eV. That puts (+1/0) 1.72 eV below HSE06's conduction-band bottom.", "At a charge of 0, it has 1 O at 1.44 Å.", "At a charge of 0, DD-RSH-CAM leaves a force of 2.0 eV/Å, net of any in the perfect cell, on an atom, so that state might gain up to some tenths of an eV by relaxing.", "The remaining notes are on the crystal's structure and ground state.", "In our tests on compounds of Rh, Ir, Pd, Pt or Au with oxygen or a halogen, so narrow a gap in r²SCAN was typically 45 to 65% narrower than HSE06's, which may itself be too wide."], "on_the_method": {"known_error": "This sort of defect wasn't checked systematically, but donors' levels deeper than 0.1 eV were 0.4 eV from measured ones on average, and anion vacancies' 0.2 eV."}}, "run_times": {"this_property": ["Our DFT code, r²SCAN DFPT permittivity and Born charges with their ground state (10 atoms, 240 k-points, further k-points of its own for the field's response): 24 s on 16 vCPUs (AMD EPYC).", "Our DFT code, RPA@r²SCAN dielectric matrix at one q-point with its ground state (10 atoms, 9 k-points, 999 empty bands, 150 eV screening cutoff): 7 s on 16 vCPUs (AMD EPYC).", "Our DFT code, DD-RSH-CAM single point (10 atoms, 150 k-points): 55 s on 16 vCPUs (AMD EPYC).", "Our DFT code, DD-RSH-CAM's screened stand-in single point with band energies (10 atoms, 150 k-points, bands at 5 k-points): 51 s on 16 vCPUs (AMD EPYC).", "Our DFT code, r²SCAN single point (10 atoms, 105 k-points): 7 s on 4 vCPUs (AMD EPYC).", "Our DFT code, HSE06 single point with band energies (10 atoms, 150 k-points, bands at 5 k-points): 94 s on 16 vCPUs (AMD EPYC).", "Our DFT code, r²SCAN single point with band energies (10 atoms, 150 k-points, bands at 4 k-points): 8 s on 4 vCPUs (AMD EPYC).", "Our DFT code, r²SCAN DFPT Γ-point phonons, permittivity and Born charges with their ground state (10 atoms, 240 k-points, further k-points of its own for the field's response): 43 s on 16 vCPUs (AMD EPYC).", "pydefect, finite-size charge corrections, 21 runs: 2 to 3 s each on 4 vCPUs, summing to 47 s.", "Its runs, timed or not, include those on the perfect crystal, and the semilocal search for the defect's structures."]}}